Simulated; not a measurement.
{"formula": "Ba2Zn2(PO4)2(TeO3)", "space_group": "P2_1/c", "property": "orbital make-up of the electronic states", "method": {"name": "r²SCAN, with Löwdin's projections of the states", "program": "our DFT code", "known_error": "In our tests on 61 crystals, our DFT code and VASP agreed within 0.05 eV on a centre and 1 point on a share nine times in ten, but another choice of orbitals often changes a share by 10 to 60% of itself, and typically moves a centre by 0.1 eV, or by 0.3 for an early metal's d and 0.7 for a metal's p."}, "notes": ["Our DFT code projects the states on free atoms' orbitals, made orthogonal by Löwdin's method, and our own script averages over energy, so counts and shares are approximate.", "A shell's centre is the mean energy of the middle 80% of its filled states, over all its element's atoms, and its marks are the means around their 10% and 90% points. Its count includes its share of the bonds, so a formally empty shell has one too.", "What a shell has below the lowest energy that is counted, as in the 2s bands of N, O and F, is left out, so its count can be short.", "In our tests against measurement (in arXiv:1505.05245 and arXiv:2007.11150), r²SCAN put the d states of Zn and Cd 1.6 to 3.2 eV too high.", "Energies are from the valence-band top, and states are counted down to −12 eV, or −17 for Ba 5p, Zn 3d and Te 5s. A shell may have gaps between its marks, so its centre is a mean and needn't be a level. Weight in a distant band can pull a mark far out, and the centre too.", "The shares of the highest filled and the lowest empty state are means over any states that are degenerate with them. Those within 0.3 eV can differ, since a flatter band nearby can outweigh that state.", "The rest of the states lies in shells that aren't named, such as most elements' outer s, or in no orbital, as between the atoms. Most metals' empty p shells aren't projected on, so their neighbours' counts and shares take in part of that weight.", "The empty d shell of Ba is projected on for the shares, and not for the counts.", "The d shell of Ba is wide enough to take in part of the neighbours' states, so its weight in the filled states can be too high.", "These states are calculated without spin–orbit coupling, which would split Ba 5p and Te 5p.", "The remaining notes are on the crystal's structure and ground state.", "The gap in r²SCAN is typically 20 to 30% too narrow, by our tests."], "structure": {"cell": {"a": 7.031, "b": 16.15, "c": 9.805, "beta": 106.03}, "sites": [["Ba", "4e", 0.2231, 0.2398, 0.3865], ["Ba", "4e", 0.241, 0.5943, 0.9637], ["Zn", "4e", 0.0689, 0.5438, 0.3002], ["Zn", "4e", 0.3173, 0.6441, 0.5809], ["P", "4e", 0.274, 0.1013, 0.6641], ["P", "4e", 0.2956, 0.7139, 0.2733], ["Te", "4e", 0.3329, 0.0556, 0.1125], ["O", "4e", 0.1195, 0.6529, 0.2248], ["O", "4e", 0.1272, 0.1738, 0.626], ["O", "4e", 0.1436, 0.1321, 0.0326], ["O", "4e", 0.1516, 0.0197, 0.6557], ["O", "4e", 0.2125, 0.6995, 0.7175], ["O", "4e", 0.2123, 0.0189, 0.2514], ["O", "4e", 0.2396, 0.5379, 0.4895], ["O", "4e", 0.3674, 0.7193, 0.4368], ["O", "4e", 0.3951, 0.0944, 0.5572], ["O", "4e", 0.4051, 0.1124, 0.8186], ["O", "4e", 0.4609, 0.6872, 0.2094]], "relaxed_in": "r²SCAN", "starting_structure": "a measured one from the Crystallography Open Database"}, "values": {"filled_shells": {"Ba 5p": {"electrons_per_atom": 5.9, "centre_eV": -10.35, "lower_mark_eV": -10.5, "upper_mark_eV": -9.1}, "Zn 3d": {"electrons_per_atom": 9.9, "centre_eV": -4.3, "lower_mark_eV": -5.7, "upper_mark_eV": -2.2}, "P 3p": {"electrons_per_atom": 1.0, "centre_eV": -4.96, "lower_mark_eV": -6.4, "upper_mark_eV": -2.8}, "Te 5s": {"electrons_per_atom": 1.3, "centre_eV": -7.69, "lower_mark_eV": -9.7, "upper_mark_eV": -0.7}, "Te 5p": {"electrons_per_atom": 1.9, "centre_eV": -3.83, "lower_mark_eV": -6.1, "upper_mark_eV": -1.0}, "O 2p": {"electrons_per_atom": 5.2, "centre_eV": -2.66, "lower_mark_eV": -6.3, "upper_mark_eV": -0.6}}, "shares_within_0.3_eV_of_the_valence_band_top_percent": {"O 2p": 78, "Te 5s": 8, "Te 5p": 6, "Zn 3d": 4, "Ba 5d": 1, "the rest": 3}, "shares_within_0.3_eV_of_the_conduction_band_bottom_percent": {"Te 5p": 49, "O 2p": 22, "Ba 5d": 5, "P 3p": 1, "the rest": 24}, "shares_of_the_highest_filled_state_percent": {"O 2p": 77, "Te 5s": 9, "Te 5p": 7, "Zn 3d": 3, "the rest": 3}, "shares_of_the_lowest_empty_state_percent": {"Te 5p": 50, "O 2p": 21, "Ba 5d": 7, "P 3p": 1, "the rest": 21}}, "ground_state": {"method": "r²SCAN", "program": "our DFT code", "energy_above_hull_meV_per_atom": 0, "magnetic_order": "none"}, "notes_on_the_results": {"notes": ["The highest energy at which Ba 5p holds most of the states is −10.10 eV, and the next band begins 0.75 eV above that."]}, "run_times": {"this_property": ["Our DFT code, r²SCAN single point with density of states, 2 runs (72 atoms, 36 k-points, 192-point k-mesh for the density of states): 8.3 to 12 min each on 16 vCPUs (AMD EPYC).", "Of these, the runs added for the analysis of the shells (methods run: r²SCAN) used 2.2 vCPU-hours.", "Of these, the runs added for the analysis of the band edges (methods run: r²SCAN) used 3.1 vCPU-hours.", "A calculation may also rest on runs that weren't added for it."]}}